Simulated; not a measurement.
{"formula": "NiIr2Se5", "space_group": "Cmcm", "property": "lattice thermal conductivity", "of": {"temperature_K": 300}, "method": {"name": "harmonic phonons by finite displacements in r²SCAN+rVV10", "program": "Our DFT code for the forces and phonopy 4.13 for the interpolation, with our own scripts for the force constants and sums", "known_error": "In our tests of r²SCAN, 11 of 136 crystals with a measured structure had an imaginary mode, and in 7 crystals whose lowest mode was at 20i to 73i cm⁻¹, VASP's lay within 9 cm⁻¹ of it."}, "notes": ["The electrons are smeared by 0.15 eV, which weakens any anomaly that comes from the Fermi surface.", "The k-points can move a metal's low modes far: in our tests a denser mesh raised one by half in one metal, and made a large imaginary one real in another.", "The spectrum is that of this magnetic state, and weak moments that the real metal lacks could hide an instability.", "Wavevectors q are in the reciprocal axes of the conventional cell.", "The values leave out spin–orbit coupling.", "The remaining notes are on the crystal's structure and ground state.", "Without a U, r²SCAN+rVV10 can turn an insulating sulfide or selenide with moments into a metal, as r²SCAN did GaV₄S₈ in our tests, though most such metals had no gap in HSE06 either.", "r²SCAN+rVV10 can give a metal moments that are too large, or that the real one lacks, and can choose the wrong order."], "caution": "Some of these results are doubtful; see the notes after them.", "structure": {"cell": {"a": 3.601, "b": 12.258, "c": 15.158}, "sites": [["Ni", "4c", 0, 0.2024, 0.25], ["Ir", "8f", 0, 0.2814, 0.6057], ["Se", "4c", 0, 0.8278, 0.25], ["Se", "8f", 0, 0.0834, 0.1384], ["Se", "8f", 0, 0.3428, 0.0514]], "relaxed_in": "r²SCAN+rVV10", "starting_structure": "a calculated one from the Open Quantum Materials Database"}, "values": {"conductivity_W_per_m_K": null}, "ground_state": {"method": "r²SCAN+rVV10", "program": "our DFT code", "energy_above_hull_meV_per_atom": 120, "magnetic_order": "antiferromagnetic"}, "notes_on_the_results": {"notes": ["No conductivity was calculated, since the Boltzmann equation needs every phonon to be real.", "The imaginary modes weren't calculated again with more k-points, although too few can make one where the bands are steep.", "There are imaginary modes at 5 of the 6 wavevectors that were calculated. The lowest calculated mode is 43i cm⁻¹ at q = (1/2, 1/2, 0). It has 88% of its kinetic energy on Ir and 12% on Se, and moves the atoms mostly along c. Ir moves furthest. So in r²SCAN the crystal would distort at 0 K, but that functional can invent such a mode in a magnetic metal. In our test it gave a stable ferromagnet (hcp Co) a mode of about 250i cm⁻¹ in two codes, where PBEsol has a real one at 266 cm⁻¹.", "The remaining notes are on the crystal's structure and ground state.", "Spin–orbit coupling takes the ground state's density of states at the Fermi level from 0.48 to 0.60 per eV per atom."]}, "run_times": {"this_property": ["Our DFT code, r²SCAN+rVV10 single point, 66 runs (spin-polarised): from 45 s (16 atoms, 128 k-points) to 6.0 min (32 atoms, 64 k-points) on 16 vCPUs, summing to 3.4 h.", "phonopy, phonon spectrum and thermal properties from given force constants (16 atoms): 2 s on 4 vCPUs (Intel Xeon).", "phonopy, phonon density of states from given force constants (16 atoms): 2 s on 4 vCPUs (Intel Xeon).", "Together these used 54 vCPU-hours."]}}